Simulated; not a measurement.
{"formula": "PdGeSe", "space_group": "P2_1/c", "property": "relaxed structure and formation energy", "method": {"name": "r²SCAN", "program": "dft", "known_error": "On compounds other than oxides and halides in our tests, it missed measured formation enthalpies by 0.06 eV per atom and volumes by 1.6% on average. Its competing phases and elements may have used any of our builds. Put on one zero, their energies agreed within 0.13 meV per atom in nine of ten, but about one magnetic run in fifty ended in another state."}, "notes": ["A learned potential took the relaxation's first steps, and DFT finished it. No distortion of lower symmetry was looked for, except any that an order of spins or orbitals brings, so the crystal may be unstable against one.", "The hull is built from a list of measured and predicted phases of these elements, in the same method. Most of those were relaxed by a learned potential and then loosely by DFT, which in a few left the potential's cell as it was.", "In our tests the cohesive energies of 22 transition metals missed by 0.4 eV per atom on average, and a compound carries its elements' errors in proportion.", "The states at the Fermi level are averaged over about 0.1 eV."], "structure": {"cell": {"a": 6.316, "b": 6.093, "c": 6.195, "beta": 103.2}, "sites": [["Pd", "4e", 0.2401, 0.0105, 0.2537], ["Ge", "4e", 0.1389, 0.1206, 0.8587], ["Se", "4e", 0.3409, 0.6239, 0.1614]], "relaxed_in": "r²SCAN", "before_relaxation": {"source": "a calculated one from the Alexandria database", "space_group": "P2_1/c", "cell": {"a": 6.355, "b": 6.152, "c": 6.247, "beta": 103.1}, "sites": [["Pd", "4e", 0.2419, 0.0093, 0.2545], ["Ge", "4e", 0.1394, 0.1224, 0.8592], ["Se", "4e", 0.3414, 0.6246, 0.1595]]}}, "values": {"formation_energy_eV_per_atom": -0.429, "energy_above_hull_meV_per_atom": 12, "cohesive_energy_eV_per_atom": 3.93, "band_gap_eV": 0.0, "states_at_fermi_level_per_eV_per_atom": 0.06, "unenhanced_sommerfeld_coefficient_mJ_per_K2_per_mol_of_atoms": 0.14, "density_g_per_cm3": 7.38, "volume_Å3_per_atom": 19.34, "magnetic_order": "none", "dimensions_of_bonding": 3, "is_polar": false, "nearest_neighbours_Å": {"Ge–Se": 2.46, "Pd–Ge": 2.46}, "neighbours": {"Pd": "3 Ge (1 at 2.46, 1 at 2.47 and 1 at 2.48 Å) and 3 Se (1 at 2.54, 1 at 2.59 and 1 at 2.67 Å)", "Ge": "1 Se at 2.46 Å and 3 Pd (1 at 2.46, 1 at 2.47 and 1 at 2.48 Å) [1 more Se at 3.38 Å]", "Se": "1 Ge at 2.46 Å and 3 Pd (1 at 2.54, 1 at 2.59 and 1 at 2.67 Å) [SeGePd₃ tetrahedron, angles 97 to 120°]"}, "shortest_distances_of_other_pairs_Å": {"Ge–Ge": 3.12, "Pd–Pd": 3.84}, "lowest_mixture_of_other_formulas": [{"formula": "Pd2Ge", "space_group": "P-62m", "share_of_atoms": 0.5, "formation_energy_eV_per_atom": -0.522, "structure_is_from": "the Materials Project"}, {"formula": "GeSe2", "space_group": "P2_1/c", "share_of_atoms": 0.5, "formation_energy_eV_per_atom": -0.317, "structure_is_from": "the Materials Project"}], "energy_above_that_mixture_meV_per_atom": -10}, "notes_on_the_results": {"notes": ["Through its 3 Se, Pd shares an edge with 1 Pd, and corners with 4 Pd (Pd–Se–Pd 119 to 120°). That count leaves out Ge.", "The formation energy is relative to fcc Pd (ferromagnetic in r²SCAN, unlike the real metal; the moments lower that metal by about 10 meV per Pd atom), diamond Ge and trigonal Se.", "The crystal lies 12 meV per atom above another structure of this formula, one built by analogy in space group Pbca. That structure has a formation energy of −0.441 eV per atom and 19.0 Å³ per atom, and is listed with 24 atoms in its primitive cell. On its own mesh of k-points, that structure's gap is 0.2 eV in r²SCAN (a full calculation, which looks between those k-points, may find it up to 1 eV narrower, or closed).", "No lower state came from starting with parallel spins.", "It has no gap, as the valence and conduction bands overlap, by at least 0.47 eV."]}, "run_times": {"relaxation_and_ground_state": ["The learned potential PET-MAD, first guess at the structure, which DFT may not use (12 atoms): 11 s on 4 vCPUs (Intel Xeon).", "r²SCAN single point, 2 runs (12 atoms): 27 s (36 k-points, spin-polarised) and 37 s (144 k-points, light settings) on 4 vCPUs (Intel Xeon).", "r²SCAN single point, 3 runs (12 atoms): from 11 s (144 k-points, spin-polarised, light settings) to 21 s (392 k-points) on 16 vCPUs (Intel Xeon), summing to 44 s.", "r²SCAN relaxation, 2 runs (12 atoms): 16 s (90 k-points, 6 steps) and 21 s (160 k-points, 4 steps) on 16 vCPUs (Intel Xeon).", "r²SCAN single point with band energies, 3 runs (12 atoms, 200 k-points): from 8 s (bands at 15 k-points) to 31 s (bands at 309 k-points) on 16 vCPUs (Intel Xeon), summing to 50 s.", "Together these used 40 vCPU-minutes."]}}